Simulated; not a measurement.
{"formula": "Ba2Ag4Au3In", "space_group": "P-4m2", "property": "plasma frequency and Fermi velocity", "method": {"name": "r²SCAN", "program": "The DFT code and BoltzTraP2 26.3.1", "known_error": "In our tests on 28 metals, its plasma frequencies missed the measured ones by 13% in the median and were mostly too high, most of all in the magnets Fe and FeSn, at 1.7 and 2.6 times the measured."}, "notes": ["BoltzTraP2 interpolated the bands from 1397 irreducible k-points. The sums over the Fermi surface are at 300 K, without spin–orbit coupling. The plasma frequency is Drude's, unscreened. All electrons are taken to have one mean free path λ, which isn't calculated. Correlations that make electrons heavier are left out."], "structure": {"cell": {"a": 4.457, "c": 12.471}, "sites": [["Ba", "2g", 0, 0.5, 0.2403], ["Ag", "1a", 0, 0, 0], ["Ag", "1b", 0.5, 0.5, 0], ["Ag", "2g", 0, 0.5, 0.6405], ["Au", "1c", 0.5, 0.5, 0.5], ["Au", "2g", 0, 0.5, 0.8604], ["In", "1d", 0, 0, 0.5]], "relaxed_in": "r²SCAN", "starting_structure": "a calculated one from the Alexandria database"}, "values": {"plasma_frequency_eV": 4.07, "rms_fermi_velocity_1e5_m_per_s": 6.42, "resistivity_times_mean_free_path_1e-16_ohm_m2": 20.5, "lowest_plasma_frequency_eV": 3.97, "highest_plasma_frequency_eV": 4.12, "resistivity_times_mean_free_path_along_best_axis_1e-16_ohm_m2": 20.1, "resistivity_times_mean_free_path_along_worst_axis_1e-16_ohm_m2": 21.5}, "ground_state": {"method": "r²SCAN", "program": "dft", "energy_above_hull_meV_per_atom": 76, "magnetic_order": "none"}, "notes_on_the_results": {"notes": ["The plasma frequency is 4.12 eV in the ab plane and 3.97 along c, with a root mean square of 4.07. On their own k-mesh, these sums have 0.38 states per eV and atom at the Fermi level.", "The resistivity times λ is 20.1 × 10⁻¹⁶ Ω m² in the ab plane and 21.5 along c, with a harmonic mean of 20.5."]}, "run_times": {"this_property": ["r²SCAN single point with band energies (10 atoms, 196 k-points, bands at 44 k-points): 34 s on 4 vCPUs (AMD EPYC).", "r²SCAN single point with band energies, 9 runs (10 atoms, 196 k-points): from 16 s (bands at 98 k-points) to 57 s (bands at 320 k-points) on 16 vCPUs (AMD EPYC), summing to 5.6 min.", "BoltzTraP2, band interpolation and Boltzmann transport, 5 runs (10 atoms, 8 bands): from 6 s (44 irreducible k-points) to 22 s (1,397 irreducible k-points) on 4 vCPUs (AMD EPYC), summing to 55 s.", "Together these used 96 vCPU-minutes."]}}